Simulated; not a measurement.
{"formula": "Ti2NbCu", "space_group": "P4/mmm", "property": "electric field gradients and quadrupole couplings", "method": {"name": "r²SCAN", "program": "dft", "known_error": "In our tests on 74 crystals, none a known magnet or with a U, 83 quadrupole couplings lay typically 10% from the measured ones, but small ones can be far off, and in four salts with nearly degenerate d orbitals Fe's Mössbauer splittings were mostly 1.6 to 3 times too large."}, "notes": ["The gradients are for atoms at rest. Vzz is the tensor's principal value of largest size. A coupling is the size of eQVzz/h, for the isotope's tabulated quadrupole moment Q (Stone, IAEA, INDC(NDS)-0833, 2021).", "The gradients are those of the magnetic state, whose order, uneven filling of the orbitals or slight distortion can give a site a gradient or an asymmetry that the structure's symmetry forbids. Where it makes a site's atoms differ, the largest is given. An NQR line leaves out the hyperfine field of that order, which would split it."], "caution": "Some of these results are doubtful; see the notes after them.", "values": {"sites": {"Ti": {"Vzz_1e21_V_per_m2": 2.52, "asymmetry": 0.0, "isotope": "49Ti", "quadrupole_coupling_size_MHz": 15.0, "highest_NQR_line_MHz": 3.22}, "Nb": {"Vzz_1e21_V_per_m2": 6.04, "asymmetry": 0.0, "isotope": "93Nb", "quadrupole_coupling_size_MHz": 46.8, "highest_NQR_line_MHz": 7.79}, "Cu": {"Vzz_1e21_V_per_m2": -2.48, "asymmetry": 0.0, "Vzz_axis": "along c", "isotope": "63Cu", "quadrupole_coupling_size_MHz": 13.2, "highest_NQR_line_MHz": 6.61}}}, "structure": {"cell": {"a": 3.212, "c": 6.161}, "sites": [["Ti", "2g", 0, 0, 0.2567], ["Nb", "1c", 0.5, 0.5, 0], ["Cu", "1d", 0.5, 0.5, 0.5]], "relaxed_in": "r²SCAN", "starting_structure": "a calculated one from the Alexandria database"}, "ground_state": {"method": "r²SCAN", "program": "dft", "energy_above_hull_meV_per_atom": 78, "magnetic_order": "antiferromagnetic"}, "notes_on_the_results": {"notes": ["By Löwdin's projections, Cu's d orbitals hold 9.65 electrons, and dxy + dx²−y² − (dxz + dyz)/2 − dz² is +0.03, with z along the axis of Vzz. These counts move charge from anions to cations, so they compare only between sites with like neighbours, and to about 0.03 electron. A positive imbalance makes Vzz more positive, but uneven p orbitals, which aren't counted, often outweigh it.", "At Ti and Nb, a coarser mesh of k-points may change the gradient by up to a quarter, or by 0.04 × 10²¹ V/m² where it is small.", "The remaining notes are on the crystal's structure and ground state.", "DFT often gives a metal weak moments that the real one lacks, so this one's may not be real."]}, "run_times": {"this_property": ["r²SCAN single point with electric field gradients, 2 runs (8 atoms, spin-polarised): 33 s (1,600 k-points) and 59 s (3,087 k-points) on 16 vCPUs (Intel Xeon).", "r²SCAN single point (8 atoms, 1,728 k-points, spin-polarised): 38 s on 16 vCPUs (Intel Xeon).", "Together these used 35 vCPU-minutes."]}}